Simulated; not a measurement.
{"formula": "Ta7Nb2Pd", "space_group": "P-1", "property": "optical response and colour of a metal", "method": {"name": "r²SCAN", "program": "dft", "known_error": "In our tests on 21 metals, its reflectance near 633 nm missed the measured one by 4 percentage points in the median, but by 19 to 28 in copper, TiN and AuAl₂, and in an earlier test by 38 in VN."}, "notes": ["The spectrum is that of independent particles, without local fields or spin–orbit coupling. The free electrons' damping isn't calculated, but taken as 0.1 eV. The transitions between bands are smeared by 0.1 eV, and their lifetimes, which would smooth peaks and dips, are left out.", "A reflectance is a flat surface's at normal incidence, and the colour is that of its mirror reflection in daylight. They and ε are means over polarisations. The film is free-standing and has that mean ε, and the sunlight is AM1.5G. The sphere is far smaller than the wavelength, and a value for a range is a mean over photon energy.", "The lowest plasmon is taken as the first energy at which ε₁ rises through zero with an ε₂ under 2, or under 5 if that zero is sharp. The strongest peak of energy loss can lie far higher. Over 8 eV ε₁ often grazes zero, so the plasmon can be many eV wide, and another zero could have counted. Its energy hasn't been tested against measurement."], "values": {"unscreened_plasma_energy_of_free_electrons_eV": 4.98, "least_unscreened_plasma_energy_over_polarisations_eV": 3.73, "polarisation_of_plasmon_and_onset": "in the direction in which the crystal conducts best", "lowest_plasmon_eV": 21.74, "interband_onset_eV": null, "reflectance_percent": {"450 nm": 51, "550 nm": 57, "633 nm": 64, "650 nm": 65}, "permittivity_at_633_nm": {"ε1": -9.5, "ε2": 19}, "interband_ε2": {"0.5 eV": 142, "0.75 eV": 83, "1 eV": 49, "1.25 eV": 35, "1.5 eV": 27, "2 eV": 18, "3 eV": 15, "5 eV": 15}, "plasmonic_quality_−ε1/ε2_at_633_nm": 0.5, "colour_CIELAB": {"L*": 81, "a*": 3, "b*": 6, "C*": 7}, "sunlight_absorbed_by_an_opaque_piece_percent": 32, "daylight_through_a_10_nm_film_percent": 25, "width_of_hyperbolic_range_eV": 0.0, "absorption_of_a_small_sphere_in_water_um2_per_um3": {"400 to 700 nm": 15, "700 to 1350 nm": 3.5}, "mean_interband_ε2_from_800_to_2500_nm": 60}, "structure": {"cell": {"a": 2.86, "b": 5.451, "c": 11.619, "alpha": 82.58, "beta": 85.37, "gamma": 80.04}, "sites": [["Ta", "1a", 0, 0, 0], ["Ta", "2i", 0.1054, 0.0995, 0.6004], ["Ta", "2i", 0.2026, 0.1965, 0.1973], ["Ta", "2i", 0.3051, 0.2948, 0.8022], ["Nb", "2i", 0.4036, 0.4007, 0.3951], ["Pd", "1e", 0.5, 0.5, 0]], "relaxed_in": "r²SCAN", "starting_structure": "a calculated one from the Alexandria database"}, "ground_state": {"method": "r²SCAN", "program": "dft", "energy_above_hull_meV_per_atom": 50, "magnetic_order": "none"}, "notes_on_the_results": {"notes": ["The free electrons' plasma energy is 4.98 eV (6.2 at 20° from b, 4.6 at 30° from a and 3.7 perpendicular to the ab plane). The plasmon is given for light polarised in the direction in which the crystal conducts best. That polarisation's ε₁ first rises through zero at 4.43 eV, but with an ε₂ of 12 that is too damped to count as a plasmon. The lowest zero that is sharp, or has little loss, is the plasmon at 21.74 eV.", "Up to 8 eV, the mean ε₂ of the transitions between bands has a local peak of 16 at 5.4 eV. For light polarised in the direction in which the crystal conducts best, the ε₂ of the transitions between bands is already over 1 at 0.3 eV, the lowest energy that is looked at, so no onset is given. A clear window, in which it stays under 1 just above the plasmon, is looked for only where the plasmon lies under 5 eV.", "At 633 nm, depending on the polarisation, the reflectance runs from 60 to 67%, a contrast of 7 points.", "The absorption of a small sphere of it in water has no strong, clear peak between 0.5 and 5 eV, but rises to 33 μm² per μm³ by 5 eV. The sphere's plasmon needs ε₁ near −3.5 and a small ε₂.", "From 2.54 eV to 4.59 eV, ε₁ is negative for one polarisation and positive for another, and that is the widest of several such stretches. But to count as hyperbolic it has to be larger in size than ε₂ in both, and no such range is 0.05 eV wide. Within that stretch it comes nearest at 3.02 eV, where ε is −1.4 + 15i at 21° from b and 1.5 + 16i at 21° from a."]}, "run_times": {"this_property": ["r²SCAN single point with independent-particle optics (10 atoms, 364 k-points, 182-point k-mesh for the optics, 175 bands, k·p interpolation between the k-points): 1.9 min on 16 vCPUs (Intel Xeon)."]}}